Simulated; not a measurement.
{"formula": "Ti2GaN", "space_group": "P6_3/mmc", "property": "relaxed structure and ground state", "method": {"name": "AM05", "program": "VASP 6.6.1", "in_general": "The crystal is relaxed with density functional theory in VASP, a plane-wave PAW code, using AM05, a GGA functional, with spin. DFT starts from a learned potential's guess (PET-MAD or PET-OMat) where that lies near the starting structure, and from the starting structure too where the guess goes far. A few collinear magnetic orders are tried wherever a moment survives, and the relaxation keeps the starting symmetry unless such an order lowers it. All this is at 0 K, for perfectly ordered crystals, without zero-point energy, spin–orbit coupling, a Hubbard U or long-range dispersion forces. VASP gives the energies, forces and stresses, and our own optimiser moves the atoms and the cell, with the stress corrected for the finite cutoff.", "caveats": ["H₂ and N₂ may have been run in smaller boxes in this functional, which moves their energies by about 4 and 3 meV per atom."]}, "values": {"volume_Å3_per_atom": 12.63, "density_g_per_cm3": 5.9, "formation_energy_eV_per_atom": -1.296, "band_gap_eV": 0.0, "magnetic_order": "none"}, "structure": {"cell": {"a": 2.973, "c": 13.199}, "sites": [["Ti", "4f", "1/3", "2/3", 0.5864], ["Ga", "2c", "1/3", "2/3", 0.25], ["N", "2a", 0, 0, 0]], "relaxed_in": "AM05", "starting_structure": "a calculated one from the Materials Project", "before_relaxation": {"space_group": "P6_3/mmc", "cell": {"a": 3.001, "c": 13.27}, "sites": [["Ti", "4f", "1/3", "2/3", 0.5872], ["Ga", "2c", "1/3", "2/3", 0.25], ["N", "2a", 0, 0, 0]]}}, "notes_on_the_results": {"notes": ["Relaxed Ti₂GaN: space group P6_3/mmc, 8 atoms in the primitive cell, 12.63 Å³ per atom, 5.90 g/cm³", "Neighbours: Ti has 3 N at 2.06 Å, 3 Ga at 2.76 Å and 9 Ti (3 at 2.85 and 6 at 2.97 Å). Ga has 6 Ti at 2.76 Å and 6 Ga at 2.97 Å [anticuboctahedron]. N has 6 Ti at 2.06 Å [NTi₆ octahedron].", "Formation energy: −1.296 eV per atom, from ω-Ti (space group P6/mmm; AM05 puts this form 16 meV per atom lower than hcp Ti), α-Ga (space group Cmce) and N₂ molecules.", "Magnetism: no moments. No lower state came from starting with parallel spins.", "Band gap (AM05): none, so it is a metal. The density of states at the Fermi level, averaged over about 0.1 eV, is 0.40 per eV per atom."]}, "run_times": {"this_calculation": ["VASP, AM05 single point, 4 runs (8 atoms): from 31 s (363 k-points, light settings) to 45 s (507 k-points) on 16 vCPUs, summing to 2.6 min.", "The learned potential PET-OMat, finite-difference Hessian to precondition DFT's relaxation, 2 runs (8 atoms): 9 s each on 4 vCPUs.", "VASP, AM05 relaxation, 2 runs (8 atoms, 3 steps): 96 s (507 k-points) and 2.2 min (300 k-points) on 16 vCPUs.", "VASP, AM05 single point with band energies (8 atoms, 507 k-points, bands at 108 k-points): 69 s on 16 vCPUs (Intel Xeon).", "Together these used 2.0 vCPU-hours."]}}